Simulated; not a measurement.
{"formula": "Co2MnAl", "space_group": "Fm-3m", "property": "dilute substitutional solute", "of": {"solute": "Y"}, "method": {"name": "r²SCAN supercell, relaxed in a fixed cell and corrected for its strain", "program": "dft", "known_error": "In pure non-magnetic metals, plain r²SCAN missed 22 measured heats of solution by 0.13 eV on average and up to 0.5, 32 changes of volume by 0.6 Å³ and up to 3.8, with transition metals' the worst, and 18 bindings with a vacancy by 0.07 eV and up to 0.2, and all three heats at saturation were 0.3 to 0.7 eV too high; no compound was checked; no magnet was checked in this functional."}, "notes": ["One atom of Y took the place of one of Mn or Al or Co in a ferromagnetic supercell of 64 atoms that repeats every 9.8 Å, and the atoms were relaxed in the fixed cell. Each of three unlike sites was calculated.", "The remaining notes are on the crystal's structure and ground state.", "r²SCAN puts the magnetic metals Cr, Fe and Co too low in energy beside many of their compounds, so one that has been made can seem unstable, most of all where that element is among its competing phases.", "r²SCAN can give a metal moments that are too large, or that the real one lacks, and can choose the wrong order."], "structure": {"cell": {"a": 5.661}, "sites": [["Co", "8c", 0.25, 0.25, 0.25], ["Mn", "4a", 0, 0, 0], ["Al", "4b", 0.5, 0.5, 0.5]], "relaxed_in": "r²SCAN", "starting_structure": "a calculated one from the Materials Project"}, "values": {"replaces": "Mn", "heat_of_solution_from_its_element_eV": 1.73, "chemical_potential_of_the_replaced_atom_for_that_heat_from_its_element_eV": -0.3, "heat_of_solution_at_saturation_eV": 2.04, "change_of_volume_Å3_per_solute_atom": 13.3, "solute_moment_μB": -0.2}, "ground_state": {"method": "r²SCAN", "program": "dft", "energy_above_hull_meV_per_atom": 8, "magnetic_order": "ferromagnetic"}, "notes_on_the_results": {"notes": ["Its heat of solution on Mn is 1.73 eV, counted from hcp Y (space group P6_3/mmc, ferromagnetic in r²SCAN, unlike the real metal; the moments lower that metal by about 40 meV per Y atom). That is for the growth of the host that favours the solute most, with a chemical potential, counted from the element at 0 K, of −0.30 eV for Mn, in equilibrium with solid MnCo₂ from our own calculations and solid Mn₂Co from our own calculations. The heat would be 2.13 eV on Al and 3.17 eV on Co, in the growth that favours each. At saturation the heat on Mn is 2.04 eV, with chemical potentials, counted from the elements at 0 K, of −0.32 eV for Y and −0.30 eV for Mn, in equilibrium with solid MnCo₂ from our own calculations, solid Mn₂Co from our own calculations and solid Y₃Co₈ (structure by analogy). That heat depends on how stable solid MnCo₂, solid Mn₂Co and solid Y₃Co₈ really are, for which only a predicted structure was used. The higher the heat at saturation, the less dissolves.", "With the Y on Mn, relaxing moves the nearest atoms: 8 Co by 0.11 Å outwards; 6 Al by 0.08 Å outwards. The Y stays on the site, and as nearest neighbours has 8 Co at 2.56 Å and 6 Al at 2.91 Å. By the cell's stress and the host's bulk modulus, each atom of Y would swell the crystal by 13.3 Å³, or 117% of a mean atom's volume. For the fixed cell's strain, 0.10 eV has been taken off its energy there. For a large misfit, larger cells changed the heats by up to 0.2 eV in our three tests, and may change them by more. The Y has a moment of 0.17 μB, against the host's. It changes the crystal's net moment by −4.84 μB.", "On Al the Y would change the volume by +15.2 Å³, has a moment of 0.17 μB against the host's, and has 8 Co at 2.53 Å and 6 Mn at 2.91 Å. On Co it would change the volume by +22.9 Å³, has next to no moment, and has 4 Mn at 2.60 Å, 4 Al at 2.69 Å and 6 Co at 2.81 Å.", "No site between the atoms was calculated. Each cell was relaxed again after the Y had been pushed 0.3 Å off its place, so that no symmetry could hold it. That gained no more than 0.02 eV. A lower form may still have been missed. Zero-point motion and the entropy of vibrations are left out."]}, "run_times": {"this_property": ["Choice of a supercell: 2 s on 16 vCPUs (AMD EPYC).", "r²SCAN single point (4 atoms, 3,456 k-points, spin-polarised): 10 s on 4 vCPUs (AMD EPYC).", "r²SCAN single point, 2 runs (4 atoms, 3,456 k-points, spin-polarised): 10 to 13 s each on 4 vCPUs (AMD EPYC).", "r²SCAN single point, 3 runs (64 atoms, 6×6×6 k-mesh, spin-polarised): 72 s to 1.7 min each on 16 vCPUs (AMD EPYC), summing to 4.2 min.", "r²SCAN relaxation in a fixed cell, 9 runs (64 atoms, 3×3×3 k-mesh, spin-polarised): from 25 s (4 steps) to 3.2 min (5 steps) on 16 vCPUs (AMD EPYC), summing to 13 min.", "Together these used 4.6 vCPU-hours.", "Its runs, timed or not, include those on the perfect crystal, but not any shared ones behind its elements' energies and its competing phases."]}}